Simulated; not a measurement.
{"formula": "Rh2TiSn", "space_group": "I4/mmm", "property": "relaxed structure and ground state", "method": {"name": "r²SCAN", "program": "ABINIT 10.8.3", "in_general": "The crystal is relaxed with density functional theory in ABINIT, a plane-wave PAW code, using r²SCAN, a meta-GGA functional, with spin. DFT starts from a learned potential's guess (PET-MAD or PET-OMat) where that lies near the starting structure, and from the starting structure too where the guess goes far. A few collinear magnetic orders are tried wherever a moment survives, and the relaxation keeps the starting symmetry unless such an order lowers it. All this is at 0 K, for perfectly ordered crystals, without zero-point energy, spin–orbit coupling, a Hubbard U or long-range dispersion forces. ABINIT's PAW files are the JTH set, which was made with PBE.", "caveats": ["Grey tin, the reference for Sn, really lies about 0.02 eV per atom below white tin, the metal (Mehl et al., arXiv:2010.07168), and r²SCAN makes that 0.13. So a metal's formation energy can be about 0.1 eV too high for each Sn atom, as our fit to measured intermetallics also finds, with a wide scatter. That changes its energy above competing phases only as far as elemental Sn is one of those competing phases."]}, "notes": ["Grey tin, the reference for Sn, really lies about 0.02 eV per atom below white tin, the metal (Mehl et al., arXiv:2010.07168), and r²SCAN makes that 0.13. So a metal's formation energy can be about 0.1 eV too high for each Sn atom, as our fit to measured intermetallics also finds, with a wide scatter. That changes its energy above competing phases only as far as elemental Sn is one of those competing phases."], "values": {"volume_Å3_per_atom": 15.55, "density_g_per_cm3": 9.94, "formation_energy_eV_per_atom": -0.782, "band_gap_eV": 0.0, "magnetic_order": "none"}, "structure": {"cell": {"a": 4.124, "c": 7.315}, "sites": [["Rh", "4d", 0, 0.5, 0.25], ["Ti", "2a", 0, 0, 0], ["Sn", "2b", 0, 0, 0.5]], "relaxed_in": "r²SCAN", "starting_structure": "a calculated one from the Open Quantum Materials Database", "before_relaxation": {"space_group": "I4/mmm", "cell": {"a": 4.146, "c": 7.364}, "sites": [["Rh", "4d", 0, 0.5, 0.25], ["Ti", "2a", 0, 0, 0], ["Sn", "2b", 0, 0, 0.5]]}}, "notes_on_the_results": {"notes": ["Relaxed Rh₂TiSn: space group I4/mmm, 4 atoms in the primitive cell, 15.55 Å³ per atom, 9.94 g/cm³", "Neighbours: Rh has 4 Ti at 2.76 Å, 4 Sn at 2.76 Å and 4 Rh at 2.92 Å [cuboctahedron]. Ti has 8 Rh at 2.76 Å and 4 Sn at 2.92 Å [cuboctahedron]. Sn has 8 Rh at 2.76 Å and 4 Ti at 2.92 Å [cuboctahedron].", "Formation energy: −0.782 eV per atom, from fcc Rh (space group Fm-3m), ω-Ti (space group P6/mmm, lower in r²SCAN than its usual form) and grey Sn (space group Fd-3m).", "Magnetism: no moments. No lower state came from starting with parallel spins.", "Band gap (r²SCAN): none, so it is a metal. The density of states at the Fermi level, averaged over about 0.1 eV, is 0.38 per eV per atom."]}, "run_times": {"this_calculation": ["The learned potential PET-MAD, first guess at the structure, which DFT may not use (4 atoms): 10 s on 4 vCPUs (Intel Xeon).", "ABINIT, r²SCAN single point, 3 runs (4 atoms, light settings): from 78 s (75 k-points, spin-polarised) to 3.4 min (432 k-points, spin-polarised) on 16 vCPUs, summing to 6.1 min.", "The learned potential PET-OMat, finite-difference Hessian to precondition DFT's relaxation, 2 runs (4 atoms): 7 s each on 4 vCPUs (Intel Xeon).", "ABINIT, r²SCAN relaxation, 2 runs (4 atoms, 3 steps): 3.5 min (7×7×7 k-mesh) and 7.6 min (2,025 k-points) on 16 vCPUs.", "ABINIT, r²SCAN single point with band energies (4 atoms, 800 k-points, bands at 199 k-points): 2.6 min on 16 vCPUs (AMD EPYC).", "Together these used 5.3 vCPU-hours."]}}